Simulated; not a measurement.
{"formula": "La2Ti2O7", "space_group": "P2_1", "property": "the electronic and static permittivities, Born charges and optical vibrations at Γ", "method": {"name": "the dielectric response, starting from the crystal as relaxed in RPBE", "program": "our DFT code", "run_in": "RPBE", "as_run": ["Our DFT code calculated the response to a field and the vibrations at Γ by perturbation theory in RPBE, for the relaxed crystal. The k-mesh may be coarse for the vibrations. It wasn't refined further, since a small error in their forces would change the static permittivity by under 4%."], "by_quantity": ["birefringence: RPBE, of the electrons alone, at long wavelengths; in size", "refractive index: RPBE, of the electrons alone, at long wavelengths"], "in_general": "Perturbation theory gives the electronic permittivity and, except in most magnets, the Born charges. Where it can't take the ground state's functional, another stands in. Harmonic vibrations give the ions' part. Against measurements, r²SCAN's electronic permittivity was typically 5% off (HSE06's 2%), at worst 31% high or 66% low, and the top frequency 3%. Across 120 crystals, r²SCAN's static permittivity was typically 4% off below 20, and 21% above. Our DFT code gives the electrons' response and force constants. A repeat uses VASP. Our own scripts take slopes where runs give only forces or Berry phases, impose symmetry and sum rules, find the modes, and apply Gonze and Lee's formulas."}, "notes": ["Our DFT code calculated the response to a field and the vibrations at Γ by perturbation theory in RPBE, for the relaxed crystal. The k-mesh may be coarse for the vibrations. It wasn't refined further, since a small error in their forces would change the static permittivity by under 4%."], "structure": {"cell": {"a": 7.787, "b": 5.736, "c": 13.528, "beta": 98.22}, "sites": [["La", "2a", 0.1492, -0.0272, 0.0757], ["La", "2a", 0.2285, 0.6086, 0.4096], ["La", "2a", 0.2809, 0.1161, 0.6187], ["La", "2a", 0.3492, 0.5, 0.8802], ["Ti", "2a", 0.0336, 0.5993, 0.6214], ["Ti", "2a", 0.0727, 0.0322, 0.8226], ["Ti", "2a", 0.4137, 0.5265, 0.1741], ["Ti", "2a", 0.4728, 0.1014, 0.378], ["O", "2a", 0.0447, 0.3586, 0.5229], ["O", "2a", 0.0259, 0.9193, 0.6834], ["O", "2a", 0.0845, 0.7759, 0.902], ["O", "2a", 0.1111, 0.4196, 0.7267], ["O", "2a", 0.1205, 0.2526, 0.9295], ["O", "2a", 0.1733, 0.6297, 0.1911], ["O", "2a", 0.2226, 0.0597, 0.3903], ["O", "2a", 0.2722, 0.6998, 0.59], ["O", "2a", 0.3265, 0.0434, 0.8057], ["O", "2a", 0.3859, 0.2549, 0.1112], ["O", "2a", 0.4049, 0.7438, 0.0646], ["O", "2a", 0.435, 0.4202, 0.3174], ["O", "2a", 0.4671, 0.3594, 0.5228], ["O", "2a", 0.4994, 0.9185, 0.2739]], "relaxed_in": "RPBE", "starting_structure": "a measured one from the Crystallography Open Database"}, "values": {"electronic_permittivity": 5.28, "static_permittivity": 56.7, "refractive_index": 2.298, "birefringence": 0.141, "lowest_optical_vibration_at_Γ_in_cm⁻¹": 44, "highest_vibration_at_Γ_without_the_longitudinal_shift_in_cm⁻¹": 772, "highest_vibration_at_Γ_with_the_longitudinal_shift_in_cm⁻¹": 804}, "notes_on_the_results": {"notes": ["Electronic permittivity ε∞, with the ions held: 5.29 along b, and from 4.95 to 5.60 in the plane of a and c, with a mean of 5.28. Well below the gap and above the vibrations, the mean gives a refractive index of 2.298, and the birefringence is 0.141.", "Born charges in e, as means over directions, with their range over an element's sites: La +4.06 to +4.57, Ti +5.10 to +5.24, O −2.93 to −2.35.", "Static permittivity, with the ions free and the cell held: 35.1 along b, and from 28.5 to 106 in the plane of a and c, with a mean of 56.7. Of the 51.4 that the ions add to the mean, 10.3 comes from the vibration at 157 cm⁻¹ (kinetic energy 67% O, 17% Ti and 16% La), 9.05 from that at 64 cm⁻¹ (47% La, 40% Ti and 13% O) and 6.33 from that at 99 cm⁻¹ (48% La and 45% Ti). The lowest vibration that adds 0.1 or more is at 44 cm⁻¹ (76% La, 14% Ti and 11% O), and adds 0.55. The polar vibrations' mean frequency, weighted by what each adds and taken over inverse squares, is 100 cm⁻¹.", "Optical vibrations at Γ, without the longitudinal shift, run from 44 to 772 cm⁻¹, and number 129. The lowest one's kinetic energy is 76% La, 14% Ti and 11% O, and the highest one's 78% O and 21% Ti. With the field that a long polar wave brings, the highest frequency in any direction is 804 cm⁻¹."]}, "run_times": {"this_calculation": ["Our DFT code, RPBE DFPT Γ-point phonons, permittivity and Born charges with their ground state (44 atoms, 18 k-points, further k-points of its own for the field's response): 4.6 min on 16 vCPUs (Intel Xeon)."]}}